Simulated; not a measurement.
{"formula": "TlEuMo2O8", "space_group": "Pbcn", "property": "Mössbauer parameters", "of": {"nucleus": "151Eu"}, "method": {"name": "r²SCAN", "program": "dft", "known_error": "In our tests its isomer shifts missed 26 measured ones by 1.3 mm/s on average, of a range of 14."}, "notes": ["The parameters are for atoms at rest. Velocities are for the γ ray of 21.54 keV. The coupling is eQVzz, for the ground level's tabulated quadrupole moment Q of +903 mb (Stone, IAEA, INDC(NDS)-0833, 2021).", "The isomer shift is against EuF₃, from the density at the nucleus by a straight line that is fitted to the measured shifts of 26 sites. It spreads the shifts of Eu(II) about half as widely again as they are measured. For Eu(III) it has held only in oxides and a fluoride. Beside Cl and Br, r²SCAN left that ion partly divalent, and its shift 4 mm/s too low. We haven't compared this nucleus's calculated couplings with measured ones.", "Spin–orbit coupling is left out, which can move the gradients at and beside Tl and Eu. In our tests it moved some heavy elements' by next to nothing, and Bi's in Bi₂Se₃ by over half.", "The gradients are those of the magnetic state, whose order, uneven filling of the orbitals or slight distortion can give a site a gradient or an asymmetry that the structure's symmetry forbids.", "The line was fitted to shifts from −13.6 to +0.8 mm/s, so one outside that range may be further off.", "The remaining notes are on the crystal's structure and ground state.", "r²SCAN puts Eu's filled 4f levels too high, which narrows the gap of a compound of divalent Eu or closes it, and its volume can be 5% too small. It also binds trivalent Eu too weakly, by about 0.6 eV for each Eu atom beyond its usual error, in our test against measurement.", "Beside the open 4f shell of trivalent Ce, Eu or Yb, the gap in r²SCAN usually opens at the 4f levels, and was 4 to 8 times too narrow in our tests on five oxides.", "r²SCAN can choose the wrong magnetic order, or give one to a crystal that really has none."], "caution": "The crystal's structure or ground state is in some doubt; see the notes after the results.", "values": {"sites": {"Eu": {"isomer_shift_mm_per_s": 1.7, "quadrupole_coupling_mm_per_s": null}}}, "structure": {"cell": {"a": 5.148, "b": 18.705, "c": 8.063}, "sites": [["Tl", "4c", 0, 0.2308, 0.25], ["Eu", "4c", 0, 0.9926, 0.25], ["Mo", "8d", 0.0197, 0.4, 0.5195], ["O", "8d", 0.1077, 0.3146, 0.9736], ["O", "8d", 0.224, 0.4003, 0.3439], ["O", "8d", 0.2378, 0.4086, 0.6922], ["O", "8d", 0.2448, 0.4653, 0.005]], "relaxed_in": "r²SCAN", "starting_structure": "a calculated one from the Materials Project"}, "ground_state": {"method": "r²SCAN", "program": "dft", "energy_above_hull_meV_per_atom": 0, "magnetic_order": "ferromagnetic", "kind_of_order_is_decided_in_this_method": false}, "notes_on_the_results": {"notes": ["At Eu the calculation gives a quadrupole coupling eQVzz of −9.05 mm/s, from Vzz = −7.20 along b and η = 0.61, with Vzz in 10²¹ V/m².", "No quadrupole coupling is given as a value, since the f shell isn't half full, and this calculation can't be relied on for which of its orbitals are filled.", "No hyperfine field is given, since in our tests at Eu and Gd its contact part was 3 to 8 times the whole measured field.", "The remaining notes are on the crystal's structure and ground state.", "Its Eu has a moment of about 6 μB, which marks it as trivalent, or nearly so. The real trivalent ion has no moment in its ground state, since its orbital moment, which is left out here, cancels its spin. r²SCAN also puts its one empty majority-spin 4f level at or just above the Fermi level, which closes any real gap or makes it far too narrow.", "The magnetic order is undecided, since the lowest states are too close to rank with confidence.", "The ground state's band edges weren't searched for again with spin–orbit coupling, so its gap with that may be too wide."]}, "run_times": {"this_property": ["r²SCAN single point with electric field gradients (48 atoms, 64 k-points, spin-polarised): 2.5 min on 16 vCPUs (AMD EPYC)."]}}